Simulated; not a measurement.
{"film": "amorphous CaMgSi₂O₆", "guest": "Y", "charge": "+3", "method": "Plane-wave PAW DFT in our DFT code, at Γ, in fixed periodic cells with one added atom of the guest. Many starts were proposed by a learned potential, and r²SCAN found every structure here, with a cutoff of 330 eV, coarse grids and a held total spin. Energies are single points at those structures, with a free spin and the program's search for lower electronic states, in r²SCAN, r²SCAN+rVV10 and PBEsol at 570 eV, and in HSE06 and DD-PBE0 at 510 eV. (The cutoffs are smooth, and the program's warnings quote their upper ends, 10% higher.) Another method may prefer another site, spin or path than r²SCAN's. DD-PBE0 is PBE0 with 1/ε∞ of exact exchange, here 0.38. A full shell with a wide gap was tested for a magnetic state only in r²SCAN. There is no spin–orbit coupling, and no thermal or zero-point term. A cell's highest filled and lowest empty Kohn–Sham levels are given where they lie at the guest, shifted for its images, which can put them outside the gap.", "cells": "The film is modelled by 6 periodic cells, with no surface, which were chosen from 8 for a low energy, a wide gap and few dangling bonds. First the learned potential PET-MAD-S 1.6 quenched them from the melt at a median rate of about 70 K/ps, with springs to keep hot anions from pairing. r²SCAN, in an earlier build of our DFT code, then aged each by keeping whichever of over 100 local disturbances lowered it, and r²SCAN+rVV10 relaxed it to zero stress. This record uses 2 of them.", "check_against_measurements": "This film and charge haven't been checked. In the method's main check, which it missed, singly charged ions' barriers in SiO₂ and As₂Se₃ were about a quarter too low. Six looser comparisons were from 56% too low to 31% too high, and four disputed or doubtful measurements were missed by factors of 2 to 9.", "known_errors": "Cells' barriers scatter by a median 21% of their mean. A missed chain leaves a barrier too high, and a missed site too low. Searched twice as hard from another seed, 11 barriers under 2.8 eV moved by a mean of 7% (37% at worst). Higher ones are usually too high: 11 moved by a mean of 12% (39% at worst), mostly downwards. The RPA, at r²SCAN's structures, differed from 113 full shells' barriers by a mean of 4%, and VASP's r²SCAN from 14 barriers by 1%. In cells four times as large, 9 barriers at charge +1 moved by a mean of 1.4%, and 3 other saddles weren't found again. Real films have rarer and deeper traps, and other defects, than a few small cells do.", "film_alone": {"atoms_in_a_cell": {"Ca": 11, "Mg": 11, "O": 66, "Si": 22}, "density_g_per_cm3": 2.88, "r²SCAN_permittivity_at_Γ_as_a_median_of_three_cells": {"static": 7.91, "optical": 2.63}, "gap_at_Γ_eV": {"r²SCAN": 4.8, "r²SCAN+rVV10": 4.7, "PBEsol": 4.13, "HSE06": 5.9, "DD-PBE0": 7.95}}, "definitions": "A cell's barrier is the highest top on the lowest chain of hops found that takes the guest from its lowest site to a site at least 10 Å away, and counts from the lowest site. The search, in r²SCAN, pulled the guest from the low sites in many directions, ran elastic bands between some of them, converged the saddles that mattered, and relaxed to both sides of each. The other methods were run only at the first site and r²SCAN's one or two highest tops, so they can miss their own highest. It's that atom's own barrier, with no field and no other defect. The charge is the whole cell's, and the barrier has no correction for its images. The film's strain energy is that of its atoms as they stand, with the guest taken away, over the untouched film. Its lasting change compares the last site with the first, each emptied and relaxed. Two of the film's atoms count as bonded up to 0.33 Å over their covalent radii's sum, unless both are Si, Ge, B or P and they share two or more N, O or C neighbours. A bond is listed as broken or made only if their distance also changes by over 0.5 Å, and a metal's contacts with metals, Si or Ge aren't listed.", "this_charge's_mean_energy_over_the_stablest_at_mid-gap_eV": {"r²SCAN": 0.0, "HSE06": 0.0}, "mean_barrier_eV": {"r²SCAN": 3.89, "r²SCAN+rVV10": 3.91, "PBEsol": 3.48, "HSE06": 3.83, "DD-PBE0": 3.85}, "methods_spread_percent_of_r²SCAN's": 11, "methods_agree_on_the_cells'_order": true, "rates": {"about": "log₁₀ of the rate a second of such a move, from each method's mean barrier, with an assumed prefactor of 10¹³ a second, no field, and the film and the charge unchanged. An error of 0.2 eV is 1.5 powers of ten at 400 °C.", "100 °C": {"r²SCAN": -39.5, "r²SCAN+rVV10": -39.8, "PBEsol": -34.0, "HSE06": -38.7, "DD-PBE0": -39.0, "r²SCAN's_slowest_and_fastest_cells": [-54.6, -24.5]}, "400 °C": {"r²SCAN": -16.1, "r²SCAN+rVV10": -16.3, "PBEsol": -13.1, "HSE06": -15.7, "DD-PBE0": -15.8, "r²SCAN's_slowest_and_fastest_cells": [-24.5, -7.8]}}, "by_cell": {"cell 1": {"search": "10 paths that a learned potential proposed, 325 pulls and 12 bands met 197 sites and 67 converged saddles, in 17,769 force calls, of which the last 3,874 gained little or nothing.", "barrier_eV": {"r²SCAN": 2.78, "r²SCAN+rVV10": 2.78, "PBEsol": 2.56, "HSE06": 2.8, "DD-PBE0": 2.83}, "r²SCAN": {"lowest_site": {"film's_bonds_changed": {"broken": {"Ca–O": 8, "Mg–O": 1}, "made": {"Ca–O": 7, "Mg–O": 1}}, "neighbours_Å": "O 2.18, O 2.21, O 2.28, O 2.34, O 2.36, O 2.48, O 2.70", "guest's_Bader_charge_e": 2.27, "cell's_moment_μB": 0, "film's_strain_energy_eV": 6.09, "atoms_within_3.6_Å_of_the_guest_xyz": "O 0.92 1.98 -0.05; O -0.68 -1.91 0.89; O 2.08 -0.71 0.59; O -0.05 -0.64 -2.25; O -1.97 0.61 1.15; O 0.52 0.30 2.40; O -2.39 -0.27 -1.23; Si 2.04 -0.30 2.20; Mg -1.25 -0.82 2.74; Si -1.64 -1.11 -2.41; Si -3.14 0.55 -0.01; Ca -0.91 2.22 2.48"}, "highest_top": {"distance_from_the_lowest_site_Å": 9.2, "film's_bonds_changed_since_then": {"broken": {"Ca–O": 16, "Mg–O": 1}, "made": {"Ca–O": 15, "Mg–O": 1}}, "neighbours_Å": "O 2.19, O 2.25, O 2.26, O 2.27, O 2.44, O 2.92", "guest's_Bader_charge_e": 2.33, "cell's_moment_μB": 0, "film's_strain_energy_eV": 6.37, "atoms_within_3.6_Å_of_the_guest_xyz": "O -1.27 -1.02 1.46; O 0.13 2.16 -0.62; O 0.49 -0.77 -2.07; O 2.15 -0.29 0.67; O -2.38 -0.15 -0.51; O 0.80 0.23 2.80; Si -2.80 -0.71 1.05; Si 1.92 -0.80 2.28; O 1.23 -2.27 2.32; Ca 1.65 1.64 -2.60; Si -2.92 -0.68 -2.00"}, "hops": [{"top_eV": 1.79, "top_is": "the highest point of a pull or a band, as no saddle converged", "neighbours_at_the_top_Å": "O 2.17, O 2.17, O 2.31, O 2.45, O 2.84, O 3.02", "next_site_eV": 0.85, "neighbours_there_Å": "O 2.24, O 2.37, O 2.38, O 2.43, O 2.49, O 2.68, O 2.71", "guest_moves_Å": 3.4, "film's_largest_move_Å": 3.6, "lesser_sites_passed": 7}, {"top_eV": 2.74, "neighbours_at_the_top_Å": "O 2.13, O 2.18, O 2.30, O 2.31, O 2.72, Ca 2.92, O 2.98, O 2.98", "next_site_eV": 0.61, "neighbours_there_Å": "O 2.23, O 2.27, O 2.32, O 2.35, O 2.42, O 2.42, O 2.67", "guest_moves_Å": 3.5, "film's_largest_move_Å": 3.4, "lesser_sites_passed": 2}, {"top_eV": 1.6, "neighbours_at_the_top_Å": "O 2.19, O 2.21, O 2.26, O 2.37, O 2.69, O 2.77, O 3.07", "next_site_eV": 0.35, "neighbours_there_Å": "O 2.20, O 2.22, O 2.23, O 2.24, O 2.31, O 2.55", "guest_moves_Å": 2.6, "film's_largest_move_Å": 2.5, "lesser_sites_passed": 2}, {"top_eV": 2.49, "neighbours_at_the_top_Å": "O 2.08, O 2.12, O 2.24, O 2.32, O 2.95, O 3.10", "next_site_eV": 1.85, "neighbours_there_Å": "O 2.21, O 2.21, O 2.22, O 2.34, O 2.35, O 2.76, O 3.13", "guest_moves_Å": 3.1, "film's_largest_move_Å": 2.0, "lesser_sites_passed": 2}, {"top_eV": 2.49, "neighbours_at_the_top_Å": "O 2.23, O 2.23, O 2.29, O 2.33, O 2.49, O 2.53", "next_site_eV": 0.85, "neighbours_there_Å": "O 2.18, O 2.18, O 2.20, O 2.28, O 2.63, O 2.71", "guest_moves_Å": 2.3, "film's_largest_move_Å": 2.6, "lesser_sites_passed": 1}, {"top_eV": 2.78, "neighbours_at_the_top_Å": "O 2.19, O 2.25, O 2.26, O 2.27, O 2.44, O 2.92", "next_site_eV": 0.9, "neighbours_there_Å": "O 2.23, O 2.30, O 2.33, O 2.36, O 2.40, O 2.73, O 2.86", "guest_moves_Å": 3.9, "film's_largest_move_Å": 3.5, "lesser_sites_passed": 5}], "film's_bonds_changed_at_the_end": {"broken": {"Ca–O": 12}, "made": {"Ca–O": 13}}, "lasting_change_in_the_film_eV": 0.41}}, "cell 2": {"search": "9 paths that a learned potential proposed, 712 pulls (86 of them drawing together atoms of the film that had lost a bond) and 19 bands met 409 sites and 81 converged saddles, in 41,010 force calls, of which the last 7,967 gained little or nothing. It had gone on from a lower site that was found after it first ended.", "barrier_eV": {"r²SCAN": 5.01, "r²SCAN+rVV10": 5.03, "PBEsol": 4.4, "HSE06": 4.86, "DD-PBE0": 4.86}, "r²SCAN": {"lowest_site": {"film's_bonds_changed": {"broken": {"Ca–O": 13, "Mg–O": 11, "Si–O": 4}, "made": {"Ca–O": 16, "Mg–O": 15, "Si–O": 3}}, "neighbours_Å": "O 2.27, O 2.31, O 2.35, O 2.39, O 2.42, O 2.42, O 2.61, O 2.75", "guest's_Bader_charge_e": 2.32, "cell's_moment_μB": 0, "film's_strain_energy_eV": 5.81, "atoms_within_3.6_Å_of_the_guest_xyz": "O 0.26 0.50 2.20; O -0.66 -2.02 0.90; O 1.89 1.35 0.32; O -2.34 -0.21 0.47; O 1.78 -1.32 -0.97; O -1.08 2.15 -0.25; O 0.96 1.28 -2.07; O -1.38 -1.02 -2.15; Si -2.28 -1.77 0.79; Si 2.16 1.88 -1.19; Mg -0.77 2.30 -2.18; Mg -3.11 1.54 0.50"}, "highest_top": {"distance_from_the_lowest_site_Å": 4.1, "film's_bonds_changed_since_then": {"broken": {"Ca–O": 12, "Mg–O": 8, "Si–O": 2}, "made": {"Ca–O": 7, "Mg–O": 8, "Si–O": 2}}, "neighbours_Å": "O 2.15, O 2.23, O 2.25, O 2.28, O 2.33, O 2.75", "guest's_Bader_charge_e": 2.24, "cell's_moment_μB": 0, "film's_strain_energy_eV": 7.75, "atoms_within_3.6_Å_of_the_guest_xyz": "O -2.05 -0.32 -0.58; O -1.11 0.04 1.93; O 1.05 -1.93 0.48; O 1.44 1.40 1.07; O 2.03 0.30 -1.12; O -1.62 2.22 -0.16; Si 2.42 1.64 -0.19; Ca 0.83 -0.40 2.83; Si -2.81 1.04 -0.08; O 0.26 -1.57 -2.74; Mg 2.83 -1.51 -0.81; Ca 1.03 1.48 -2.85; Ca -2.28 -2.71 0.03; O -1.43 1.95 -2.60; Si -2.10 1.13 2.65"}, "hops": [{"top_eV": 2.63, "top_is": "the highest point of a pull or a band, as no saddle converged", "neighbours_at_the_top_Å": "O 2.21, O 2.30, O 2.30, O 2.36, O 2.41, O 2.59, O 2.69, O 2.98", "next_site_eV": 0.81, "neighbours_there_Å": "O 2.21, O 2.25, O 2.29, O 2.38, O 2.42, O 2.65, O 2.66, O 2.90", "guest_moves_Å": 0.4, "film's_largest_move_Å": 1.6, "lesser_sites_passed": 1}, {"top_eV": 4.35, "neighbours_at_the_top_Å": "O 2.18, O 2.18, O 2.33, O 2.34, O 2.50, O 2.66", "next_site_eV": 4.0, "neighbours_there_Å": "O 2.19, O 2.21, O 2.30, O 2.31, O 2.32, O 2.42", "guest_moves_Å": 2.9, "film's_largest_move_Å": 1.7}, {"top_eV": 4.32, "top_is": "the highest point of a pull or a band, as no saddle converged", "neighbours_at_the_top_Å": "O 2.15, O 2.21, O 2.24, O 2.31, O 2.73, O 2.74, O 2.77", "next_site_eV": 3.41, "neighbours_there_Å": "O 2.20, O 2.32, O 2.32, O 2.33, O 2.34, O 2.44, O 2.66", "guest_moves_Å": 0.3, "film's_largest_move_Å": 1.2}, {"top_eV": 5.01, "neighbours_at_the_top_Å": "O 2.15, O 2.23, O 2.25, O 2.28, O 2.33, O 2.75", "next_site_eV": 0.93, "neighbours_there_Å": "O 2.22, O 2.25, O 2.27, O 2.35, O 2.41, O 2.41, O 3.13", "guest_moves_Å": 1.6, "film's_largest_move_Å": 5.2, "lesser_sites_passed": 1}, {"top_eV": 4.34, "neighbours_at_the_top_Å": "O 2.14, O 2.17, O 2.33, O 2.39, O 2.43, O 2.79, O 2.96", "next_site_eV": 1.57, "neighbours_there_Å": "O 2.14, O 2.29, O 2.30, O 2.34, O 2.45, O 2.57", "guest_moves_Å": 3.8, "film's_largest_move_Å": 3.9}, {"top_eV": 3.54, "neighbours_at_the_top_Å": "O 2.19, O 2.23, O 2.39, O 2.40, O 2.44, O 2.68, O 2.69", "next_site_eV": 0.96, "neighbours_there_Å": "O 2.15, O 2.17, O 2.22, O 2.26, O 2.38", "guest_moves_Å": 3.2, "film's_largest_move_Å": 3.5, "lesser_sites_passed": 3}], "film's_bonds_changed_at_the_end": {"broken": {"Ca–O": 15, "Mg–O": 7, "Si–O": 2}, "made": {"Ca–O": 13, "Mg–O": 7, "Si–O": 2}}, "lasting_change_in_the_film_eV": 0.88}}}, "doubts": ["Some of these results are doubtful; see the notes after them."], "notes_on_the_results": {"doubts": ["In the single step over the highest top in cell 1, one of the film's atoms moves 1.6 Å, and the guest only 0.2 Å. That may be what frees the guest, or a lower chain may avoid it."]}, "run_times": ["further relaxations at one charge, in r²SCAN at the searches' cutoff, in our DFT code, 2 runs (111 atoms): 63 to 64 s each on one H100.", "a stretch of the search for hops, in r²SCAN at the searches' cutoff, in our DFT code, 6 runs (111 atoms): 346 to 1,995 s each on one H100.", "searches for saddles and their ends with a learned potential, and not DFT, 6 runs (111 atoms): 301 to 633 s each on one shared H100.", "saddles from proposed paths, in r²SCAN at the searches' cutoff, in our DFT code, 3 runs (111 atoms): 106 to 253 s each on one H100.", "single points in r²SCAN, with the search for lower states, in our DFT code, 9 runs (110 to 111 atoms): 112 to 461 s each on 8 vCPUs (AMD EPYC 9755).", "single points in r²SCAN, then r²SCAN+rVV10, then PBEsol, with the search for lower states, in our DFT code, 5 runs (111 atoms): 107 to 143 s each on 8 vCPUs (AMD EPYC 9755).", "single points in HSE06, then DD-PBE0, with the search for lower states, in our DFT code, 5 runs (111 atoms): 15 to 23 s each on one H100.", "relaxations of the film with the guest taken out, in r²SCAN at the searches' cutoff, in our DFT code, 3 runs (110 atoms): 166 to 471 s each on 4 vCPUs (AMD EPYC 9755).", "bands that could complete a lower chain, in r²SCAN at the searches' cutoff, in our DFT code (111 atoms): 28 s on one H100."]}